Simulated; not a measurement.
{"formula": "Li13P4N10Br3", "space_group": "Fm-3m", "property": "spin–orbit splittings at the band edges", "method": {"name": "r²SCAN with spin–orbit coupling", "program": "dft", "known_error": "In our tests on 11 semiconductors with no atom heavier than tellurium, r²SCAN's split-off energies were typically 5% under the measured ones (in Carrier and Wei, arXiv:cond-mat/0403409), while its gaps are usually too narrow, and its spin splittings have had only one test against measurement (Sakano et al., arXiv:1205.3005)."}, "notes": ["The bands, and so the gap, were made self-consistent with spin–orbit coupling, with no atom moved.", "The crystal has an inversion, which with time reversal keeps every level twofold, so no band's spins are split.", "The remaining notes are on the crystal's structure and ground state.", "The gap in r²SCAN is typically 20 to 30% too narrow, by our tests."], "structure": {"cell": {"a": 13.992}, "sites": [["Li", "24e", 0.1417, 0, 0], ["Li", "32f", 0.3666, 0.3666, 0.3666], ["Li", "48h", 0, 0.1821, 0.1821], ["P", "32f", 0.1779, 0.1779, 0.1779], ["N", "32f", 0.1131, 0.1131, 0.1131], ["N", "48g", 0.1144, 0.25, 0.25], ["Br", "24e", 0.3154, 0, 0]], "relaxed_in": "r²SCAN", "starting_structure": "a measured one from the Crystallography Open Database"}, "values": {"r²SCAN_gap_without_the_coupling_eV": 3.89, "r²SCAN_gap_with_the_coupling_eV": 3.89, "valence_top_at": "X", "conduction_bottom_at": "Γ", "valence_spin_splitting_meV": 0, "valence_spin_splitting_coefficient_α_eV_Å": 0, "conduction_spin_splitting_meV": 0, "conduction_spin_splitting_coefficient_α_eV_Å": 0}, "ground_state": {"method": "r²SCAN", "program": "dft", "energy_above_hull_meV_per_atom": 0, "magnetic_order": "none"}, "notes_on_the_results": {"notes": ["Without the coupling, neither edge is a threefold level that lies clear of the other bands, so no split-off energy is given."]}, "run_times": {"this_property": ["r²SCAN+SOC single point with band energies (60 atoms, 16 k-points, with a search for the band edges over many further k-points): 21 s on 16 vCPUs (AMD EPYC)."]}}